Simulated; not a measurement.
{"formula": "WO3", "space_group": "P2_1/c", "property": "point defect", "of": {"defect": "interstitial Fe"}, "method": {"name": "DD-RSH-CAM supercell at one k-point, with the atoms relaxed from where r²SCAN left them after a search in PBEsol, and corrected for its size, with r²SCAN's changes of energy in a larger supercell of 160 atoms", "program": "VASP 6.6.1, with our DFT code for the band gap and the permittivities, and pydefect 0.10.1 for the correction", "known_error": "Only four levels of V to Ni in semiconductors were checked, which were 0.5 eV from measured ones on average and up to 1.2; those tests had no larger supercell and no relaxation in the hybrid. This method failed a later check on impurities of many sorts, though it would have passed without the cases in Ge. It missed 6 of 24 measured levels, and we allowed at most a fifth. With each missed one put at a band edge, it was off by 19% of the gap on average, and a guess of mid-gap by 28%. That leaves out 82 more, which it hadn't settled or hadn't been run for. Of the 17 in hosts other than Ge it missed 3, and was off by 14%, against that guess's 25%."}, "notes": ["Charges from +4 to 0 were calculated, in a supercell of 64 atoms whose images lie 10.4 Å apart. There, at one mean-value k-point, away from Γ, VASP relaxed 41 defect structures with PBEsol, and then, with r²SCAN, the best at each charge that the defect held. A relaxation stops, often at its first step in the second functional, once it is predicted to gain under 4 meV more in the first or 8 meV in the second, and that gain is counted. One that runs out of steps may have up to 50 meV left. The size correction (after Kumagai and Oba) uses a static permittivity of 10 to 60 by axis.", "Only its likeliest places were calculated, so a lower one may have been missed.", "The remaining notes are on the crystal's structure and ground state.", "The gap in r²SCAN is typically 20 to 30% too narrow, by our tests."], "caution": "Some of these results are doubtful; see the notes after them.", "values": {"stable_charges": null, "transition_levels": null}, "structure": {"cell": {"a": 5.285, "b": 5.193, "c": 7.742, "beta": 91.37}, "sites": [["W", "4e", 0.2458, 0.2351, 0.2139], ["O", "4e", 0.0395, 0.5372, 0.2827], ["O", "4e", 0.2482, 0.1849, 0.4941], ["O", "4e", 0.4687, 0.5315, 0.7173]], "relaxed_in": "r²SCAN", "starting_structure": "a calculated one from the Materials Project"}, "ground_state": {"method": "r²SCAN", "program": "our DFT code", "energy_above_hull_meV_per_atom": 0, "magnetic_order": "none"}, "notes_on_the_results": {"notes": ["VASP then relaxed the perfect cell and five of the defect's structures in DD-RSH-CAM, on the same lattice. The perfect cell's atoms moved by up to 0.14 Å, which gained 0.66 eV, and the defect's structures were given the same moves beforehand. The valence-band top is the perfect cell's highest level, moved by r²SCAN's step from its k-point to the true top. The gap of 3.97 eV is DD-RSH-CAM's by our DFT code on r²SCAN's structure, plus the 0.03 eV by which relaxing widened it at the cell's k-point. These values leave out spin–orbit coupling, which narrows the ground state's gap by 0.02 eV. DD-RSH-CAM's share of exact exchange falls from 100% at short range to 19% at long range, which is the inverse of the crystal's electronic permittivity, and is half way between at 0.4 Å. Where a band edge is made of d levels whose shell isn't full, DD-RSH-CAM's gap can be far too wide: by 1 to 3 eV in the monoxides from MnO to NiO (Liu et al., 2020, J. Phys.: Condens. Matter 32, 015502). In our tests it is 0.7 eV too wide in TiO₂, whose shell is empty, and in LiCoO₂, whose cobalt has no moment, it is 6.5 eV where HSE06 gives 4.2.", "With r²SCAN, VASP also relaxed the states that are stable or nearly so in a larger supercell, of 160 atoms whose images lie 13.9 Å apart, and corrected them likewise. That changed their energies by +0.08 eV at +4, +0.17 eV at +3, +0.08 eV at +2 and −0.26 eV at +1. DD-RSH-CAM wasn't run in that cell, and its energies at those charges are given the same changes. A still larger cell might move a level by up to as much again, either way.", "Its levels in DD-RSH-CAM aren't settled, since not every run finished soundly.", "Counting from the valence-band top, the study from r²SCAN's energies, in HSE06's gap of 3.1 eV, has (+4/+3) at 0.88 eV; (+3/+2) at 2.52 eV; (+2/+1) at 2.77 eV; (+1/0) not settled. That puts (+4/+3) 2.20 eV, (+3/+2) 0.57 eV and (+2/+1) 0.32 eV below HSE06's conduction-band bottom.", "These further numbers aren't settled. By DD-RSH-CAM's own states, at +4, +3 and 0, (+4/+3) lies 1.18 eV above the valence-band top, and (+3/0) lies 0.86 eV below the conduction-band bottom.", "The functionals r²SCAN and HSE06 agree that this defect can turn positive (a donor level), and that it is stable at a charge of +4, +3, +2, +1 and 0. A level counts here however deep it is, and needn't dope the crystal. Further charges may be stable in each. The defect has no settled list of charges in DD-RSH-CAM. Of the levels that can be compared, (+4/+3) differs most: r²SCAN and HSE06 put it 28% and 6% of the way up their gaps, and differ by 22% of the gap. Levels that aren't settled in r²SCAN, HSE06 or DD-RSH-CAM are left out of this comparison, and the functionals may differ more on those. These results aren't independent: each hybrid starts from r²SCAN's structures and spins and tries no other charge, and r²SCAN takes HSE06's band edges."]}, "run_times": {"this_property": ["Our DFT code, r²SCAN DFPT permittivity and Born charges with their ground state (16 atoms, 72 k-points, further k-points of its own for the field's response): 39 s on 16 vCPUs (Intel Xeon).", "Our DFT code, RPA@r²SCAN dielectric matrix at one q-point with its ground state (16 atoms, 4 k-points, 886 empty bands, 150 eV screening cutoff): 13 s on 16 vCPUs (AMD EPYC).", "Our DFT code, DD-RSH-CAM single point (16 atoms, 48 k-points): 74 s on 16 vCPUs (Intel Xeon).", "Our DFT code, DD-RSH-CAM's screened stand-in single point with band energies (16 atoms, 48 k-points, bands at 4 k-points): 93 s on 16 vCPUs (AMD EPYC).", "Our DFT code, r²SCAN single point (16 atoms, 48 k-points): 5 s on 4 vCPUs (AMD EPYC).", "Our DFT code, HSE06 single point with band energies (16 atoms, 48 k-points, bands at 4 k-points): 72 s on 16 vCPUs (Intel Xeon).", "Our DFT code, r²SCAN single point with band energies (16 atoms, 96 k-points, bands at 4 k-points): 7 s on 4 vCPUs (AMD EPYC).", "Our DFT code, r²SCAN DFPT Γ-point phonons, permittivity and Born charges with their ground state (16 atoms, 72 k-points, further k-points of its own for the field's response): 84 s on 16 vCPUs (Intel Xeon).", "pydefect, finite-size charge corrections, 43 runs: 2 to 4 s each on 4 vCPUs (AMD EPYC), summing to 2.1 min.", "Its runs, timed or not, include those on the perfect crystal, and the semilocal search for the defect's structures."]}}